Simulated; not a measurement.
{"formula": "Ti6PdAu", "space_group": "Pm-3", "property": "magnetic ground state among collinear orders", "method": {"name": "r²SCAN", "program": "dft", "known_error": "On metals with no moment on V to Ni or in an f shell in our tests, it told rightly whether a magnet has a net moment or is an antiferromagnet in 4 of 7, gave moments to 7 of 18 that have no magnetic order, and made weak magnets' moments several times too large. Its competing phases and elements may have used one too. Put on one zero, their energies agreed within 0.13 meV per atom in nine of ten, but about one magnetic run in fifty ended in another state."}, "notes": ["The moments are spins alone, and a site's is that within a sphere whose radius is about 0.4 of its atom's shortest bond.", "The values with spin–orbit coupling rest on a further run, with no atom moved and the spins started along c. All the others leave it out."], "caution": "Some of these results are doubtful; see the notes after them.", "values": {"magnetic_order": "antiferromagnetic", "kind_of_order_is_decided_in_this_method": true, "net_moment_μB_per_formula_unit": 0.0, "site_moments_μB": {"Ti": [0.31, -0.31]}, "with_spin_orbit": {"sizes_of_spin_moments_μB": {"Ti": 0.32}}, "without_it_on_the_same_k_points": {"sizes_of_spin_moments_μB": {"Ti": 0.32}}, "list_of_orders": [{"order": "the ground state's order (spins opposed in all of the Ti–Ti pairs at 2.51 Å, none at 2.55 Å and half at 3.10 Å)", "energy_meV_per_magnetic_atom": -6.2}, {"order": "spins opposed in none of the Ti–Ti pairs at 2.51 Å, all at 2.55 Å and half at 3.10 Å", "energy_meV_per_magnetic_atom": -6.0}, {"order": "spins opposed in none of the Ti–Ti pairs at 2.51 Å, none at 2.55 Å and all at 3.10 Å (0.4 μB on only 2/3 of the Ti)", "energy_meV_per_magnetic_atom": -2.8}, {"order": "no moments", "energy_meV_per_magnetic_atom": 0}]}, "structure": {"cell": {"a": 5.071}, "sites": [["Ti", "6f", 0.2511, 0, 0.5], ["Pd", "1a", 0, 0, 0], ["Au", "1b", 0.5, 0.5, 0.5]], "relaxed_in": "r²SCAN", "starting_structure": "a calculated one from the Open Quantum Materials Database"}, "ground_state": {"method": "r²SCAN", "program": "dft", "energy_above_hull_meV_per_atom": 1}, "notes_on_the_results": {"notes": ["By their coarse meshes of k-points, the list's energies can be several meV off.", "Spins are parallel out to 2.52 Å, and opposed in all of the Ti–Ti pairs at 2.55 Å and in half at 3.11 Å. The spins form (111) layers 1.5 Å apart, two up and two down. DFT often gives a metal weak moments that the real one lacks, so this one's may not be real.", "This is the lowest state found from seven collinear starts. The list's distances and energies, per Ti, are from rougher runs with fewer k-points, on the structure relaxed from parallel spins. With the two compared states relaxed and with the full k-points, this state lies 7.5 meV per Ti below the state without moments."]}}